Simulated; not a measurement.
{"material": "amorphous B₅₈Si₃₆C₆ at 2.074 g/cm³", "nominal_atomic_percent": {"B": 58.0, "C": 6.0, "Si": 36.0}, "how_its_cells_were_made": "Learned potentials (NEPs) cooled 6 melts of about 100 atoms (starting temperature 2200 to 2500 K) at 5.2 to 22 K/ps, at the stated density. Of several coolings of each, the amorphous one of lowest energy was annealed by the learned potential PET-MAD. The amorphous ones were 6 from NEP89. VASP, in r²SCAN+rVV10 without spin, then relaxed each glass's atoms at 0 K. Springs hindered gas molecules from forming while it was hot. The density is an input. So fast a quench leaves far more dangling bonds than a real film has, and the composition may really crystallise or unmix.", "cell": "Number 2 of 6. One cell's values scatter about the glass's.", "atoms_in_the_cell": {"B": 58, "C": 6, "Si": 36}, "structure": {"method": "A learned potential's quench, last relaxed in r²SCAN+rVV10 by our DFT code.", "cubic_cell_side_angstrom": 11.104, "positions_angstrom": {"B": [[8.77, 10.75, 6.12], [3.26, 4.07, 9.76], [3.75, 7.84, 9.64], [5.82, 9.57, 2.72], [5.88, 6.28, 8.19], [11.0, 9.18, 8.17], [4.78, 4.24, 4.65], [5.91, 9.92, 8.42], [0.7, 9.3, 6.58], [6.12, 1.52, 6.69], [0.63, 2.93, 8.62], [4.05, 0.4, 5.07], [3.04, 4.43, 0.4], [3.83, 1.21, 11.01], [7.44, 0.81, 5.74], [2.21, 1.56, 6.77], [7.87, 1.73, 7.18], [7.87, 0.09, 2.87], [4.61, 8.85, 7.69], [7.2, 7.43, 7.58], [6.4, 9.0, 6.94], [6.35, 5.18, 3.98], [5.23, 1.84, 10.05], [5.54, 7.41, 6.86], [7.08, 10.01, 5.63], [10.04, 4.63, 7.25], [3.53, 2.3, 9.72], [0.5, 2.05, 6.84], [1.65, 2.96, 5.8], [4.77, 9.21, 9.48], [2.15, 4.02, 8.45], [5.28, 2.96, 1.74], [2.42, 2.22, 8.43], [4.93, 3.51, 9.48], [4.25, 7.0, 8.08], [1.89, 4.5, 6.73], [3.99, 1.78, 1.59], [1.38, 1.02, 3.79], [0.41, 7.7, 7.23], [0.37, 2.69, 3.42], [0.17, 3.66, 6.61], [5.44, 1.44, 0.67], [1.81, 8.06, 6.23], [7.47, 8.96, 8.46], [4.47, 4.98, 10.52], [4.86, 6.47, 9.74], [10.62, 6.21, 7.84], [7.09, 1.31, 4.09], [4.72, 4.61, 1.13], [0.57, 4.63, 7.94], [1.04, 1.24, 8.13], [2.97, 3.16, 7.0], [5.81, 0.33, 5.32], [6.43, 10.79, 3.8], [2.72, 2.6, 0.42], [7.38, 9.46, 3.72], [5.21, 8.03, 10.65], [3.56, 3.46, 1.76]], "C": [[1.36, 0.1, 5.06], [1.73, 2.66, 4.23], [0.33, 10.4, 5.52], [0.15, 1.27, 2.72], [10.02, 10.57, 5.03], [2.7, 0.24, 5.91]], "Si": [[5.19, 8.04, 1.6], [4.9, 3.22, 6.4], [2.72, 8.94, 1.09], [8.83, 8.93, 4.95], [2.96, 3.98, 3.57], [6.15, 3.58, 11.08], [9.16, 10.04, 8.06], [4.92, 6.25, 5.18], [6.11, 3.07, 3.56], [6.56, 10.97, 1.33], [1.33, 10.48, 8.78], [7.82, 5.37, 0.34], [3.32, 0.8, 3.23], [9.74, 0.38, 3.4], [2.4, 10.86, 10.93], [2.73, 7.43, 4.45], [1.39, 5.78, 3.25], [6.99, 7.05, 9.78], [6.62, 9.54, 10.31], [8.88, 6.82, 6.42], [2.86, 9.81, 7.06], [10.45, 2.5, 10.29], [2.71, 6.36, 6.83], [3.67, 9.32, 3.2], [10.34, 4.47, 3.32], [11.0, 7.54, 9.29], [6.12, 4.33, 7.99], [1.88, 7.42, 10.64], [0.88, 1.49, 0.8], [10.15, 4.52, 0.76], [8.22, 3.74, 7.02], [1.4, 5.56, 0.86], [6.28, 0.87, 8.65], [8.72, 1.06, 8.99], [8.25, 4.96, 4.91], [6.01, 5.86, 2.08]]}}, "density": {"method": "It's an input.", "g_per_cm3": 2.07}, "pressure": {"method": "The static pressure at that density, in r²SCAN+rVV10 by our DFT code.", "known_error": "It was within 1.5 GPa of VASP's in 19 films. It depends on the quench, and isn't a prediction of a deposited film's stress.", "gpa": -7.2}, "thermal_conductivity": {"method": "Calculated by the harmonic theory of Allen and Feldman, in r²SCAN+rVV10 without spin, by our plane-wave PAW DFT code. That relaxed the cell's atoms again at its volume, to 0.003 eV/Å, and found its force constants by perturbation theory, at 500 eV and the k-point (¼, ¼, ¼). They were interpolated to 4×4×4 wavevectors. The long-ranged forces of the Born charges are left out in this cell, where the filled and empty levels at that k-point, which may be a defect's, lie within 0.5 eV, and the levels there are smeared by 0.05 eV. A mode's diffusivity sums its couplings to the others by the heat flux, and we gave that sum's delta function a Gaussian's standard deviation of 1.5 meV, which is four spacings of the lower half of the modes. The modes have Bose–Einstein statistics, and the structure is frozen at every temperature. Anharmonicity, the long free paths of sound waves, any electrons' heat and a film's interfaces are left out.", "known_error": "It failed its check, and can read far too low. For 17 films of silicon nitride, silicon and carbon at room temperature, it gave a median 0.7 of the measured value, and 0.4 to 1.0 for eight in ten. It told them apart no better than one constant does. Hydrogenated silicon came out at a third of the measured value, and a bulk diamond-like carbon at under a tenth. Three carbon films read 0.8 to 1.5 at room temperature, and 0.4 to 0.9 at 100 K.", "cautions": ["Some of these results are doubtful; see the notes after them."], "at_300_k_w_per_m_k": 0.756, "along_x_y_and_z_at_300_k_w_per_m_k": [0.725, 0.81, 0.734], "by_temperature_w_per_m_k": {"100 K": 0.369, "150 K": 0.53, "200 K": 0.636, "250 K": 0.707, "300 K": 0.756, "400 K": 0.815, "500 K": 0.847, "600 K": 0.866}, "notes_on_the_results": {"cautions": ["In this cell, halving or doubling the Gaussian changes the value at 100 K by 16%."]}}, "notes_on_the_results": {"remarks": ["The cells that count have small voids, as 2% of their volume lies over 2.5 Å from any atom."]}, "run_times": ["r²SCAN+rVV10 relaxation, perturbation theory and Allen–Feldman sums in our DFT code (100 atoms): 398 s on 16 vCPUs (AMD EPYC)."]}